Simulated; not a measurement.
{"formula": "KCuCl2F", "space_group": "I4/mcm", "property": "band gap", "method": {"name": "HSE06, without phonons or spin–orbit coupling", "program": "dft", "known_error": "In our tests on 44 magnetic insulators of 3d metals, HSE06 missed the measured gap, mostly an edge of absorption, by 0.7 eV on average, and was usually too wide."}, "notes": ["Whether the gap is direct is judged in the zone of the magnetic cell, which is twice as large as the crystal's primitive cell and folds its bands.", "Excitations within a partly filled d shell can absorb light far below this gap.", "The remaining notes are on the crystal's structure and ground state.", "r²SCAN can choose the wrong magnetic order, or give one to a crystal that really has none."], "values": {"band_gap_eV": 3.25, "gap_type": "indirect, but nearly direct", "least_direct_gap_eV": 3.26, "sizes_of_the_largest_moments_within_atomic_spheres_μB": {"Cu": 0.74}}, "structure": {"cell": {"a": 7.227, "c": 7.713}, "sites": [["K", "4a", 0, 0, 0.25], ["Cu", "4d", 0, 0.5, 0], ["Cl", "8h", 0.2211, 0.7211, 0], ["F", "4b", 0, 0.5, 0.25]], "relaxed_in": "r²SCAN", "starting_structure": "a calculated one, made by putting other elements into a structure from the Materials Project or the Crystallography Open Database and relaxing it with the learned potential PET-OMat"}, "ground_state": {"method": "r²SCAN", "program": "dft", "energy_above_hull_meV_per_atom": 21, "band_gap_eV": 1.02, "magnetic_order": "antiferromagnetic"}, "run_times": {"this_property": ["HSE06 single point with band energies (20 atoms, 3×3×3 k-mesh, bands at 6 k-points, spin-polarised): 36 s on 16 vCPUs (Intel Xeon)."]}}